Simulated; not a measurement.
{"formula": "YSiTe3", "space_group": "P-31m", "property": "one free layer's structure and bands, and the energy to peel it off the crystal", "method": {"name": "r²SCAN+rVV10, with HSE06 for the gap that is marked so", "program": "dft", "known_error": "In our tests its exfoliation energies lay within the wide scatter of measurements for three crystals and 35% under the one measurement for a fourth, the gaps of 11 monolayers were on average a fifth narrower than tunnelling spectra give on a substrate (which itself narrows them), and the ionisation energies of three dichalcogenides were within 0.15 eV of the usual values on a substrate, so that with the narrow gaps their affinities came out 0.4 to 0.6 eV too large, while wide-gap BN's ionisation energy was 1.5 eV too small. Those tests were all without HSE06."}, "notes": ["The layer's other figures leave out spin–orbit coupling.", "The shortest contact between the crystal's layers is Te–Te.", "The layer was relaxed with about 14 Å of vacuum between its images, keeping its symmetry, and wasn't tested for distortions or unstable vibrations. Its cell is converged to about 0.3% by its stress, with any steps made between relaxations in fixed cells.", "The space group and the ground state are the bulk crystal's, as are the sizes of the errors in the later notes, though their warnings about the method hold for the layer too.", "The remaining notes are on the crystal's structure and ground state.", "Without spin–orbit coupling, a narrow gap in r²SCAN+rVV10 of a compound of Sb, Te, Hg or Tl can be too wide as well as too narrow.", "With spin–orbit coupling a gap in r²SCAN+rVV10 is usually too narrow, so it needn't be nearer the real one than the gap without."], "caution": "Some of these results are doubtful; see the notes after them.", "values": {"exfoliation_energy_meV_per_Å2": 15.3, "exfoliation_energy_meV_per_atom": 69, "exfoliation_energy_from_a_better_stacking_meV_per_Å2": 15.5, "layer_band_gap_eV": 1.28, "layer_gap_is_direct": false, "layer_least_direct_gap_eV": 1.43, "layer_valence_top_at": "Γ", "layer_conduction_bottom_at": "K", "layer_band_gap_hse06_eV": 1.65, "layer_band_gap_with_spin_orbit_eV": 1.03, "layer_ionisation_energy_eV": 5.95, "layer_electron_affinity_eV": 4.68, "layer_magnetic_order": "none", "layer_thickness_between_outermost_nuclei_Å": 3.87, "layer_strain_when_freed_percent": 0.0, "layer_spacing_in_the_crystal_Å": 7.29, "shortest_contact_between_layers_Å": 4.18}, "structure": {"free_layer": {"layer_group_in_its_standard_setting": "p-31m", "cell": {"a": 7.253, "b": 7.253, "gamma": 120.0}, "columns": ["element", "x", "y", "height_Å"], "atoms": [["Y", 0.3333, 0.6667, 0.0], ["Y", 0.6667, 0.3333, 0.0], ["Si", 0.0, 0.0, -1.15], ["Si", 0.0, 0.0, 1.15], ["Te", 0.0, 0.3299, -1.933], ["Te", 0.3299, 0.0, -1.933], ["Te", 0.6701, 0.6701, -1.933], ["Te", 0.0, 0.6701, 1.933], ["Te", 0.3299, 0.3299, 1.933], ["Te", 0.6701, 0.0, 1.933]], "relaxed_in": "r²SCAN+rVV10"}, "bulk_crystal": {"cell": {"a": 7.253, "c": 7.291}, "sites": [["Y", "2c", "1/3", "2/3", 0], ["Si", "2e", 0, 0, 0.1581], ["Te", "6k", 0.3307, 0, 0.2649]], "relaxed_in": "r²SCAN+rVV10", "starting_structure": "a guess, made by putting other elements into another crystal's structure, and relaxing or resizing it with learned potentials"}}, "ground_state": {"method": "r²SCAN+rVV10", "program": "dft", "energy_above_hull_meV_per_atom": 7, "magnetic_order": "none"}, "notes_on_the_results": {"notes": ["By an estimate from runs of rigid layers, the crystal would gain 0.3 meV/Å² by sliding its layers to another stacking.", "Where the edges lie is less sure than the gap, since other valleys may come close.", "In HSE06, by the DFT code, at the same positions and without spin–orbit coupling, the layer's gap is 1.65 eV, indirect by 0.20 eV. The crystal's gap in HSE06 is 1.49 eV.", "In the DFT code's r²SCAN+rVV10, the layer's gap is 1.03 eV with spin–orbit coupling and 1.27 eV without.", "The remaining notes are on the crystal's structure and ground state.", "The crystal lies 7 meV per atom above another structure of this formula, one from our own calculations in space group P-1."]}, "run_times": {"this_property": ["r²SCAN+rVV10 single point, 9 runs (10 atoms): from 11 s to 17 s (both of those: 4×4×4 k-mesh) on 4 vCPUs (AMD EPYC), summing to 2.0 min.", "r²SCAN+rVV10 relaxation in a fixed cell, 2 runs (10 atoms, 16 k-points, cell with vacuum, 5 steps): 20 to 24 s each on 4 vCPUs (AMD EPYC).", "r²SCAN+rVV10 single point with band energies, 2 runs (10 atoms, bands at 31 k-points, cell with vacuum): 11 s (16 k-points) and 11 s (12 k-points) on 16 vCPUs (AMD EPYC).", "r²SCAN+rVV10 single point with band energies, 10 runs (10 atoms, cell with vacuum): from 13 s (16 k-points, bands at 6 k-points) to 21 s (16 k-points, bands at 14 k-points) on 4 vCPUs (AMD EPYC), summing to 2.7 min.", "HSE06 single point with band energies (10 atoms, 12 k-points, bands at 2 k-points, cell with vacuum): 24 s on 32 vCPUs (AMD EPYC).", "HSE06 single point with band energies (10 atoms, 4×4×4 k-mesh, bands at 4 k-points): 44 s on 16 vCPUs (AMD EPYC).", "r²SCAN+rVV10+SOC single point with band energies, 2 runs (10 atoms, 12 k-points, cell with vacuum): 17 s (bands at 10 k-points) and 19 s (with a search for the band edges over many further k-points) on 16 vCPUs (AMD EPYC).", "Together these used 62 vCPU-minutes."]}}